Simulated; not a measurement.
{"formula": "MnZr2S4", "space_group": "Cm", "property": "relaxed structure and formation energy", "method": {"name": "r²SCAN", "program": "dft", "known_error": "On magnetic metals in our tests, it missed measured formation enthalpies by 0.08 eV per atom and volumes by 2% on average. Its competing phases and elements may have used any of our builds. Put on one zero, their energies agreed within 0.13 meV per atom in nine of ten, but about one magnetic run in fifty ended in another state."}, "notes": ["A learned potential took the relaxation's first steps, and DFT finished it. No distortion of lower symmetry was looked for, except any that an order of spins or orbitals brings, so the crystal may be unstable against one.", "The hull is built from a list of measured and predicted phases of these elements, in the same method. Most of those were relaxed by a learned potential and then loosely by DFT, which in a few left the potential's cell as it was.", "In our tests the cohesive energies of 22 transition metals missed by 0.4 eV per atom on average, and a compound carries its elements' errors in proportion.", "The states at the Fermi level are averaged over about 0.1 eV.", "A label such as Zr1 counts that element's sites, in the structure's order.", "The formation energy is relative to antiferromagnetic δ-Mn (lower in r²SCAN than its usual form), ω-Zr (lower in r²SCAN than its usual form) and orthorhombic S₈.", "Without a U, r²SCAN can turn an insulating sulfide or selenide with moments into a metal, as r²SCAN did GaV₄S₈ in our tests, though most such metals had no gap in HSE06 either.", "r²SCAN can give a metal moments that are too large, or that the real one lacks, and can choose the wrong order."], "caution": "Some of these results are doubtful; see the notes after them.", "values": {"formation_energy_eV_per_atom": -1.582, "energy_above_hull_meV_per_atom": 71, "cohesive_energy_eV_per_atom": 5.36, "band_gap_eV": 0.0, "states_at_fermi_level_per_eV_per_atom": 0.24, "unenhanced_sommerfeld_coefficient_mJ_per_K2_per_mol_of_atoms": 0.57, "density_g_per_cm3": 4.16, "volume_Å3_per_atom": 20.87, "magnetic_order": "ferrimagnetic", "kind_of_order_is_decided_in_this_method": false, "net_moment_μB_per_formula_unit": 3.06, "dimensions_of_bonding": 3, "is_polar": true, "nearest_neighbours_Å": {"Mn–S": 2.32, "Zr–S": 2.53}, "neighbours": {"Mn": "4 S (1 at 2.32, 2 at 2.34 and 1 at 2.36 Å) and 3 Zr (1 at 3.14 and 2 at 3.16 Å) [MnS₄ tetrahedron, angles 105 to 114°]", "Zr1": "6 S at 2.53 to 2.63 Å and 1 Mn at 3.14 Å [ZrS₆ octahedron, angles 87 to 95°]", "Zr2": "6 S at 2.58 to 2.66 Å and 2 Mn at 3.16 Å [ZrS₆ octahedron, angles 86 to 93°]", "S1 and S4": "1 Mn at 2.32 to 2.36 Å and 3 Zr at 2.61 to 2.66 Å", "S2": "3 Zr (1 at 2.53 and 2 at 2.58 Å)", "S3": "2 Mn at 2.34 Å (105° apart) and 3 Zr (2 at 2.60 and 1 at 2.64 Å)"}, "shortest_distances_of_other_pairs_Å": {"Zr–Zr": 3.53, "Mn–Mn": 3.72}, "lowest_mixture_of_other_formulas": [{"formula": "Zr2S3", "space_group": "C2/m", "share_of_atoms": 0.714, "formation_energy_eV_per_atom": -1.866, "structure_is_by_analogy": true}, {"formula": "MnS", "space_group": "F-43m", "share_of_atoms": 0.286, "formation_energy_eV_per_atom": -1.12, "structure_is_from": "the Materials Project"}], "energy_above_that_mixture_meV_per_atom": 71}, "structure": {"cell": {"a": 13.911, "b": 3.722, "c": 6.355, "beta": 117.37}, "sites": [["Mn", "2a", 0, 0, 0], ["Zr", "2a", 0.193, 0, 0.5164], ["Zr", "2a", 0.6915, 0, 0.0423], ["S", "2a", 0.0749, 0, 0.7413], ["S", "2a", 0.3133, 0, 0.3155], ["S", "2a", 0.5649, 0, 0.249], ["S", "2a", 0.8092, 0, 0.8107]], "relaxed_in": "r²SCAN", "before_relaxation": {"source": "a guess, made by putting other elements into another crystal's structure, and relaxing or resizing it with learned potentials", "space_group": "Cm", "cell": {"a": 13.92, "b": 3.694, "c": 6.333, "beta": 116.91}, "sites": [["Mn", "2a", 0, 0, 0], ["Zr", "2a", 0.1927, 0, 0.5206], ["Zr", "2a", 0.6896, 0, 0.0382], ["S", "2a", 0.0729, 0, 0.736], ["S", "2a", 0.3115, 0, 0.313], ["S", "2a", 0.5649, 0, 0.2527], ["S", "2a", 0.8094, 0, 0.8132]]}}, "notes_on_the_results": {"notes": ["Through its 4 S, Mn shares edges with 3 Zr, and corners with 2 Mn (Mn–S–Mn 105°) and 6 Zr. Through its 6 S, Zr1 shares edges with 1 Mn and 6 Zr, and corners with 5 Mn. Through its 6 S, Zr2 shares edges with 2 Mn and 6 Zr, and a corner with 1 Mn.", "Another structure of this formula, one from Alexandria in space group C2/m, lies 40 meV per atom below the crystal. That structure has a formation energy of −1.623 eV per atom and 19.6 Å³ per atom, and is listed with 7 atoms in its primitive cell. On its own mesh of k-points, that structure's gap is zero in r²SCAN (a full calculation may find another magnetic order, and a gap that differs by about 1 eV).", "The MnS in the mixture lies 45 meV per atom below its usual form, which is in space group Fm-3m (COD 9008675).", "The relaxed crystal is itself among the listed phases, one built by analogy with a form of NiZr₂S₄.", "The magnetic order is undecided, since the lowest states are too close to rank with confidence.", "It has no gap, as the valence and conduction bands overlap, by at least 0.51 eV."]}, "run_times": {"relaxation_and_ground_state": ["The learned potential PET-OMat, first guess at the structure, which DFT may not use (7 atoms): 7 s on 4 vCPUs (AMD EPYC).", "r²SCAN single point, 2 runs (7 atoms, spin-polarised): 10 s (60 k-points) and 23 s (288 k-points, light settings) on 4 vCPUs (AMD EPYC).", "r²SCAN single point, 14 runs (spin-polarised): from 9 s (7 atoms, 384 k-points, light settings) to 66 s (28 atoms, 192 k-points) on 16 vCPUs (AMD EPYC), summing to 5.5 min.", "r²SCAN relaxation, 4 runs (spin-polarised): from 21 s (7 atoms, 288 k-points, 6 steps) to 57 s (14 atoms, 150 k-points, 6 steps) on 16 vCPUs (AMD EPYC), summing to 2.5 min.", "r²SCAN single point with band energies, 4 runs (7 atoms, 768 k-points, spin-polarised): from 16 s (bands at 5 k-points) to 34 s (bands at 414 k-points) on 16 vCPUs (AMD EPYC), summing to 95 s.", "Together these used 2.6 vCPU-hours."]}}